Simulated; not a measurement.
{"formula": "LaAu2Al4Si", "space_group": "P4/nmm", "property": "optical response and colour of a metal", "method": {"name": "r²SCAN", "program": "dft", "known_error": "In our tests on 21 metals, its reflectance near 633 nm missed the measured one by 4 percentage points in the median, but by 19 to 28 in copper, TiN and AuAl₂, and in an earlier test by 38 in VN."}, "notes": ["The spectrum is that of independent particles, without local fields or spin–orbit coupling. The free electrons' damping isn't calculated, but taken as 0.1 eV. The transitions between bands are smeared by 0.1 eV, and their lifetimes, which would smooth peaks and dips, are left out.", "A reflectance is a flat surface's at normal incidence, and the colour is that of its mirror reflection in daylight. They and ε are means over polarisations. The film is free-standing and has that mean ε, and the sunlight is AM1.5G. The sphere is far smaller than the wavelength, and a value for a range is a mean over photon energy. The dip is the lowest clear local minimum from 390 to 750 nm, and its place is only rough.", "r²SCAN puts the filled d bands of Au too high, so any transitions from them begin too low, in a true metal by some tenths of an eV. r²SCAN misplaces the f levels of La, so the transitions from or to them are unreliable.", "The lowest plasmon is taken as the first energy at which ε₁ rises through zero with an ε₂ under 2, or under 5 if that zero is sharp. The strongest peak of energy loss can lie far higher. Over 8 eV ε₁ often grazes zero, so the plasmon can be many eV wide, and another zero could have counted. Its energy hasn't been tested against measurement."], "values": {"unscreened_plasma_energy_of_free_electrons_eV": 4.08, "least_unscreened_plasma_energy_over_polarisations_eV": 3.11, "polarisation_of_plasmon_and_onset": "across c", "lowest_plasmon_eV": 14.68, "interband_onset_eV": null, "reflectance_percent": {"450 nm": 48, "550 nm": 50, "633 nm": 49, "650 nm": 49}, "permittivity_at_633_nm": {"ε1": 5.0, "ε2": 19}, "dip_in_reflectance": {"wavelength_nm": 460, "reflectance_percent": 48}, "interband_ε2": {"0.5 eV": 49, "0.75 eV": 38, "1 eV": 29, "1.25 eV": 24, "1.5 eV": 18, "2 eV": 19, "3 eV": 20, "5 eV": 7.5}, "colour_CIELAB": {"L*": 76, "a*": 0, "b*": 0, "C*": 1}, "sunlight_absorbed_by_an_opaque_piece_percent": 45, "daylight_through_a_10_nm_film_percent": 24, "width_of_hyperbolic_range_eV": 0.0, "absorption_of_a_small_sphere_in_water_um2_per_um3": {"400 to 700 nm": 12, "700 to 1350 nm": 6.1}, "mean_interband_ε2_from_800_to_2500_nm": 30}, "structure": {"origin_choice": 2, "cell": {"a": 6.103, "c": 8.241}, "sites": [["La", "2a", 0.75, 0.25, 0], ["Au", "2b", 0.75, 0.25, 0.5], ["Au", "2c", 0.25, 0.25, 0.1523], ["Al", "8j", -0.0006, -0.0006, 0.6763], ["Si", "2c", 0.25, 0.25, 0.8516]], "relaxed_in": "r²SCAN", "starting_structure": "a calculated one from the Open Quantum Materials Database"}, "ground_state": {"method": "r²SCAN", "program": "dft", "energy_above_hull_meV_per_atom": 0, "magnetic_order": "none"}, "notes_on_the_results": {"notes": ["The free electrons' plasma energy is 4.08 eV (4.5 across c and 3.1 along c). The plasmon is given for light polarised across c, where the crystal conducts best. That polarisation's ε₁ first rises through zero at 1.54 eV, but with an ε₂ of 18 that is too damped to count as a plasmon. The lowest zero that is sharp, or has little loss, is the plasmon at 14.68 eV.", "For light polarised across c, the ε₂ of the transitions between bands is already over 1 at 0.3 eV, the lowest energy that is looked at, so no onset is given. A clear window, in which it stays under 1 just above the plasmon, is looked for only where the plasmon lies under 5 eV.", "The absorption of a small sphere of it in water has no strong, clear peak between 0.5 and 5 eV, but rises to 66 μm² per μm³ by 5 eV. The sphere's plasmon needs ε₁ near −3.5 and a small ε₂.", "From 0.94 eV to 1.54 eV, ε₁ is negative for one polarisation and positive for another, and that is the widest of several such stretches. But to count as hyperbolic it has to be larger in size than ε₂ in both, and no such range is 0.05 eV wide. Within that stretch it comes nearest at 1.16 eV, where ε is −9.5 + 28i across c and 9.4 + 25i along c."]}, "run_times": {"this_property": ["r²SCAN single point with independent-particle optics (16 atoms, 192 k-points, 113 empty bands, k·p interpolation between the k-points): 46 min on 4 vCPUs (AMD EPYC)."]}}